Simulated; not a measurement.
{"formula": "Hf3Zr5N2", "space_group": "Ibam", "property": "relaxed structure and formation energy", "method": {"name": "r²SCAN", "program": "dft", "known_error": "On compounds other than oxides and halides in our tests, it missed measured formation enthalpies by 0.06 eV per atom and volumes by 1.6% on average. Its competing phases and elements may have used any of our builds. Put on one zero, their energies agreed within 0.13 meV per atom in nine of ten, but about one magnetic run in fifty ended in another state."}, "notes": ["A learned potential took the relaxation's first steps, and DFT finished it. No distortion of lower symmetry was looked for, except any that an order of spins or orbitals brings, so the crystal may be unstable against one.", "The values with spin–orbit coupling rest on a further run, with no atom moved. All the others leave it out.", "The hull is built from a list of measured and predicted phases of these elements, in the same method. Most of those were relaxed by a learned potential and then loosely by DFT, which in a few left the potential's cell as it was.", "In our tests the cohesive energies of 22 transition metals missed by 0.4 eV per atom on average, and a compound carries its elements' errors in proportion.", "The states at the Fermi level are averaged over about 0.1 eV.", "A label such as Hf1 counts that element's sites, in the structure's order.", "The formation energy is relative to hcp Hf, ω-Zr (lower in r²SCAN than its usual form) and N₂ molecules.", "Our list of phases has no other structure of this formula, so none was compared."], "values": {"formation_energy_eV_per_atom": -0.732, "energy_above_hull_meV_per_atom": 110, "cohesive_energy_eV_per_atom": 6.44, "band_gap_eV": 0.0, "states_at_fermi_level_per_eV_per_atom": 0.83, "unenhanced_sommerfeld_coefficient_mJ_per_K2_per_mol_of_atoms": 1.95, "density_g_per_cm3": 9.02, "volume_Å3_per_atom": 18.78, "magnetic_order": "none", "formation_energy_with_spin_orbit_eV_per_atom": -0.733, "band_gap_with_spin_orbit_eV": 0.0, "states_at_fermi_level_with_spin_orbit_per_eV_per_atom": 0.83, "dimensions_of_bonding": 3, "is_polar": false, "nearest_neighbours_Å": {"Hf–N": 2.2, "Zr–N": 2.26, "Zr–Zr": 3.14}, "neighbours": {"Hf1": "4 N at 2.26 Å, 6 Zr (2 at 3.19 and 4 at 3.22 Å) and 6 Hf (4 at 3.22 and 2 at 3.26 Å)", "Hf2": "1 N at 2.20 Å, 10 Zr at 3.15 to 3.33 Å and 2 Hf at 3.22 Å", "Zr1": "8 Zr (4 at 3.14, 2 at 3.26 and 2 at 3.43 Å) and 4 Hf at 3.15 Å [cuboctahedron]", "Zr2": "2 N at 2.30 Å (90° apart), 5 Hf (2 at 3.16, 1 at 3.19 and 2 at 3.22 Å) and 7 Zr at 3.16 to 3.43 Å", "Zr3": "1 N at 2.26 Å, 6 Zr (2 at 3.14, 2 at 3.16 and 2 at 3.22 Å) and 6 Hf at 3.22 to 3.33 Å", "N": "3 Hf (1 at 2.20 and 2 at 2.26 Å) and 3 Zr (1 at 2.26 and 2 at 2.30 Å) [NHf₃Zr₃ octahedron]"}, "lowest_mixture_of_other_formulas": [{"formula": "Zr2N", "space_group": "P4_2/mnm", "share_of_atoms": 0.412, "formation_energy_eV_per_atom": -1.38, "structure_is_from": "the Materials Project"}, {"formula": "HfZr2", "space_group": "P6/mmm", "share_of_atoms": 0.338, "formation_energy_eV_per_atom": -0.03, "structure_is_from": "OQMD"}, {"formula": "Hf3N", "space_group": "P6_322", "share_of_atoms": 0.25, "formation_energy_eV_per_atom": -1.051, "structure_is_from": "Alexandria"}], "energy_above_that_mixture_meV_per_atom": 110}, "structure": {"cell": {"a": 8.707, "b": 13.241, "c": 6.514}, "sites": [["Hf", "4a", 0, 0, 0.25], ["Hf", "8j", 0.2442, 0.3754, 0], ["Zr", "4b", 0.5, 0, 0.25], ["Zr", "8g", 0, 0.2407, 0.25], ["Zr", "8j", 0.2437, 0.6243, 0], ["N", "8j", 0.0032, 0.882, 0]], "relaxed_in": "r²SCAN", "before_relaxation": {"source": "a calculated one from the Alexandria database", "space_group": "Ibam", "cell": {"a": 8.804, "b": 13.21, "c": 6.509}, "sites": [["Hf", "4a", 0, 0, 0.25], ["Hf", "8j", 0.2454, 0.3755, 0], ["Zr", "4b", 0.5, 0, 0.25], ["Zr", "8g", 0, 0.2423, 0.25], ["Zr", "8j", 0.2444, 0.6243, 0], ["N", "8j", 0.0042, 0.8815, 0]]}}, "notes_on_the_results": {"notes": ["Through its 4 N, Hf1 shares edges with 2 Hf, and corners with 4 Hf (Hf–N–Hf 92°). Through its 1 N, Hf2 shares corners with 2 Hf (Hf–N–Hf 92°). That count leaves out Zr.", "No lower state came from starting with parallel or opposed spins. The first, coarse run had moments, which died in the relaxation."]}, "run_times": {"relaxation_and_ground_state": ["The learned potential PET-MAD, first guess at the structure, which DFT may not use (20 atoms): 13 s on 4 vCPUs (AMD EPYC).", "r²SCAN single point, 11 runs: from 15 s (20 atoms, 24 k-points, spin-polarised) to 3.9 min (40 atoms, 48 k-points, spin-polarised, light settings) on 4 vCPUs, summing to 13 min.", "r²SCAN relaxation (20 atoms, 96 k-points, spin-polarised, 9 steps): 7 s on one H100 GPU.", "r²SCAN relaxation (20 atoms, 96 k-points, spin-polarised, 9 steps): 95 s on 16 vCPUs (Intel Xeon).", "r²SCAN single point with band energies (20 atoms, 135 k-points, bands at 102 k-points): 2.7 min on 4 vCPUs (Intel Xeon Platinum 8259CL).", "r²SCAN single point with density of states (20 atoms, 75 k-points, 600-point k-mesh for the density of states): 3.3 min on 4 vCPUs (AMD EPYC 7R43).", "r²SCAN+SOC single point with density of states (20 atoms, 75 k-points, 600-point k-mesh for the density of states): 4.0 min on 16 vCPUs (Intel Xeon).", "Together these used 2.8 vCPU-hours and 7 s of an H100."]}}